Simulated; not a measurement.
{"formula": "Mg2RuZn6", "space_group": "C2/m", "property": "relaxed structure and formation energy", "method": {"name": "r²SCAN", "program": "dft", "known_error": "On alloys and other crystals with few anions or none in our tests, it missed measured formation enthalpies by 0.05 eV per atom and volumes by 1.5% on average. Its competing phases and elements may have used any of our builds. Put on one zero, their energies agreed within 0.13 meV per atom in nine of ten, but about one magnetic run in fifty ended in another state."}, "notes": ["A learned potential took the relaxation's first steps, and DFT finished it. No distortion of lower symmetry was looked for, except any that an order of spins or orbitals brings, so the crystal may be unstable against one.", "The hull is built from a list of measured and predicted phases of these elements, in the same method. Most of those were relaxed by a learned potential and then loosely by DFT, which in a few left the potential's cell as it was.", "In our tests the cohesive energies of 22 transition metals missed by 0.4 eV per atom on average, and a compound carries its elements' errors in proportion.", "The states at the Fermi level are averaged over about 0.1 eV.", "A label such as Zn1 counts that element's sites, in the structure's order.", "The formation energy is relative to hcp Mg, hcp Ru and hcp Zn.", "Our list of phases has no other structure of this formula, so none was compared."], "caution": "Some of these results are doubtful; see the notes after them.", "values": {"formation_energy_eV_per_atom": -0.107, "energy_above_hull_meV_per_atom": 84, "cohesive_energy_eV_per_atom": 2.17, "band_gap_eV": 0.0, "states_at_fermi_level_per_eV_per_atom": 0.28, "unenhanced_sommerfeld_coefficient_mJ_per_K2_per_mol_of_atoms": 0.65, "density_g_per_cm3": 6.19, "volume_Å3_per_atom": 16.15, "magnetic_order": "none", "dimensions_of_bonding": 3, "is_polar": false, "nearest_neighbours_Å": {"Ru–Zn": 2.53, "Zn–Zn": 2.54, "Mg–Zn": 2.9}, "neighbours": {"Mg": "9 Zn at 2.90 to 3.04 Å, 3 Ru (2 at 2.99 and 1 at 3.00 Å) and 3 Mg at 3.10 Å", "Ru": "6 Zn (2 at 2.53 and 4 at 2.55 Å) and 6 Mg (4 at 2.99 and 2 at 3.00 Å) [icosahedron]", "Zn1": "1 Ru at 2.53 Å, 7 Zn at 2.54 to 2.73 Å and 3 Mg (1 at 2.90 and 2 at 3.01 Å)", "Zn2": "6 Zn at 2.54 to 2.73 Å, 1 Ru at 2.55 Å and 3 Mg (1 at 2.93, 1 at 3.01 and 1 at 3.04 Å)"}, "lowest_mixture_of_other_formulas": [{"formula": "Mg2RuZn3", "space_group": "R-3m", "share_of_atoms": 0.381, "formation_energy_eV_per_atom": -0.238, "structure_is_from": "Alexandria"}, {"formula": "RuZn6", "space_group": "Fm-3m", "share_of_atoms": 0.333, "formation_energy_eV_per_atom": -0.162, "structure_is_from": "OQMD"}, {"formula": "MgZn2", "space_group": "P6_3/mmc", "share_of_atoms": 0.286, "formation_energy_eV_per_atom": -0.165, "structure_is_from": "the Materials Project"}], "energy_above_that_mixture_meV_per_atom": 84}, "structure": {"cell": {"a": 8.879, "b": 5.122, "c": 6.577, "beta": 103.69}, "sites": [["Mg", "4i", 0.3462, 0, 0.0723], ["Ru", "2a", 0, 0, 0], ["Zn", "4i", 0.1119, 0, 0.6804], ["Zn", "8j", 0.1423, 0.2489, 0.3245]], "relaxed_in": "r²SCAN", "before_relaxation": {"source": "a calculated one from the Alexandria database", "space_group": "C2/m", "cell": {"a": 9.017, "b": 5.194, "c": 6.632, "beta": 103.53}, "sites": [["Mg", "4i", 0.3465, 0, 0.0743], ["Ru", "2a", 0, 0, 0], ["Zn", "4i", 0.1141, 0, 0.683], ["Zn", "8j", 0.1402, 0.2504, 0.3246]]}}, "notes_on_the_results": {"notes": ["In a separate calculation of its elastic constants at 0 K, a strain lowered the structure's energy, so it came out mechanically unstable. These values are for it undistorted.", "No lower state came from starting with parallel or opposed spins.", "Its electrons could fill whole bands, but these overlap the next by at least 0.89 eV."]}, "run_times": {"relaxation_and_ground_state": ["The learned potential PET-MAD, first guess at the structure, which DFT may not use (9 atoms): 12 s on 4 vCPUs (Intel Xeon).", "r²SCAN single point, 5 runs (9 atoms): from 9 s (245 k-points, light settings) to 13 s (72 k-points, spin-polarised) on 4 vCPUs (AMD EPYC), summing to 52 s.", "r²SCAN single point, 9 runs: from 8 s (9 atoms, 245 k-points, spin-polarised, light settings) to 17 s (18 atoms, 120 k-points, spin-polarised, light settings) on 16 vCPUs, summing to 98 s.", "r²SCAN relaxation, 2 runs (9 atoms): 12 s (288 k-points, 5 steps) and 16 s (675 k-points, 4 steps) on 16 vCPUs (AMD EPYC).", "r²SCAN single point with band energies (9 atoms, 300 k-points, bands at 447 k-points): 11 s on 16 vCPUs (AMD EPYC).", "Together these used 41 vCPU-minutes."]}}